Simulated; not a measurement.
{"formula": "LiGaSiO4", "space_group": "Pna2_1", "property": "band gap", "method": {"name": "HSE06, without phonons or spin–orbit coupling, but for the values that name the coupling", "program": "dft"}, "notes": ["HSE06's band edges were sought on its k-mesh, at points where the ground state's bands lie at or near their edges, and where its own levels pointed to a narrower gap. So a place that symmetry doesn't fix is usually taken from those bands, and is only rough.", "Coordinates of k are in the reciprocal axes of the conventional cell."], "values": {"band_gap_eV": 6.22, "gap_type": "indirect, but nearly direct", "valence_top_at": "near k = (0.44, 0.5, 0.43)", "conduction_bottom_at": "Γ", "least_direct_gap_eV": 6.25, "least_direct_gap_at": "Γ", "band_gap_with_spin_orbit_eV": 6.22}, "structure": {"cell": {"a": 10.106, "b": 6.632, "c": 4.965}, "sites": [["Li", "4a", 0.1486, 0.0096, 0], ["Ga", "4a", 0.1702, 0.5103, 0.0036], ["Si", "4a", 0.0925, 0.2701, 0.5047], ["O", "4a", 0.0651, 0.7333, 0.9389], ["O", "4a", 0.1194, 0.2796, 0.8285], ["O", "4a", 0.1592, 0.0627, 0.3914], ["O", "4a", 0.1682, 0.4613, 0.3678]], "relaxed_in": "r²SCAN", "starting_structure": "a calculated one from the Materials Cloud three-dimensional crystals database, as copied in the data set Massive Atomic Diversity"}, "ground_state": {"method": "r²SCAN", "program": "dft", "energy_above_hull_meV_per_atom": 25, "band_gap_eV": 5.01, "magnetic_order": "none"}, "notes_on_the_results": {"notes": ["Spin–orbit coupling doesn't change the gap in r²SCAN on this structure, and so is taken not to change HSE06's.", "The remaining notes are on the crystal's structure and ground state.", "The crystal lies 25 meV per atom above another structure of this formula, a measured one (COD 8104244) in space group R3."], "on_the_method": {"known_error": "In our tests on 19 crystals other than halides to which it gave over 6 eV, HSE06 missed the measured gap, mostly an edge of absorption, by 0.65 eV on average, and was usually too narrow."}}, "run_times": {"this_property": ["HSE06 single point with band energies (28 atoms, 16 k-points, bands at 5 k-points): 38 s on 16 vCPUs (AMD EPYC).", "r²SCAN+SOC single point with band energies (28 atoms, 36 k-points, with a search for the band edges over many further k-points): 93 s on 16 vCPUs (AMD EPYC).", "Together these used 35 vCPU-minutes.", "Of these, the runs added for a study of the band edges with spin–orbit coupling (methods run: r²SCAN+SOC) used 25 vCPU-minutes.", "A calculation may also rest on runs that weren't added for it."]}}